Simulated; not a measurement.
{"material": "amorphous Ta₆₄Si₁₈Hf₁₂Ti₆ oxide", "family": "amorphous high-κ oxides", "design": {"base": "Ta", "second": "Hf", "second_percent": 12, "third": "Ti", "third_percent": 6, "fourth": "Si", "fourth_percent": 18, "nitrogen": 0}, "nominal_atomic_percent": {"Hf": 3.61, "O": 69.88, "Si": 5.42, "Ta": 19.28, "Ti": 1.81}, "method": "One cell of this glass, which learned potentials quenched from the melt and DFT then relaxed. One cell's values scatter about the glass's. Springs kept the hot anions from pairing. So fast a quench leaves more disorder than a real glass has, and the composition may really crystallise or unmix. VASP then calculated the cells in r²SCAN+rVV10 at one k-point, without spin. A cell counts as relaxed if no force is over 0.15 eV/Å. A learned potential proposes how the ions follow a strain or a field, and directions in which it slides are pinned. That can leave one cell's modulus a fifth too high. The moduli are Voigt's averages, an upper bound. Neighbours are counted within 1.32 times the cation's usual distance to its three nearest anions, and their means are over the cations. The mean bond length averages each kind of bond's median. The formation energy is from the elements' crystals and molecules, whose runs had their own cutoff and k-meshes, with no correction. The electrons' responses are plain r²SCAN's. The spectrum is of independent electrons on a finer mesh, with the empty bands raised by HSE06's shift. Tauc's line is fitted where α is 30,000 to 200,000 per cm, and no gap is given where it ends well below the cells' lowest transitions. The index is at 633 nm, from ε∞ in a finite field, with that spectrum's dispersion.", "check_against_measurements": {"summary": "Against measurements on dense films and bulk glasses of oxides and oxynitrides, this method's mean error, and its root-mean-square error in a change, were: density 1% low and 5% (45 cases); Young's modulus 18% low and 21% (29 cases); index 1% high and 3% (34 cases); dielectric constant κ 3% low and 37% (76 cases); Tauc gap 13% low and 23% (31 cases, and 1 with no value). Over amorphous materials of all sorts, they were 1% high and 2% for 50 bond lengths, and 1% high and 13% for 53 coordination numbers. No formation energy or thermal conductivity was compared.", "properties": {"density": {"bar": "met", "least_change_taken_as_resolved": "12%"}, "Young's modulus": {"bar": "missed, with an error in a change of 21% (23% among films), against a bar of 11% and 64% for predicting no change", "least_change_taken_as_resolved": "26%"}, "refractive index": {"bar": "missed, with an error in a change of 4.1% among films, against a bar of 3.5% and 19% for predicting no change", "least_change_taken_as_resolved": "7%"}, "dielectric constant κ": {"bar": "missed, with an error in a change of 37% (45% among films), against a bar of 15% and 90% for predicting no change", "least_change_taken_as_resolved": "57%"}, "Tauc gap": {"bar": "missed, with an error in a change of 23%, against a bar of 9% and 39% for predicting no change", "least_change_taken_as_resolved": "26%"}, "mean bond length": {"bar": "missed, with an error in a change of 2.7% among films, against a bar of 2% and 22% for predicting no change", "least_change_taken_as_resolved": "4%"}, "mean coordination number": {"bar": "missed, with an error in a change of 13% (15% among films), against a bar of 10% and 69% for predicting no change", "least_change_taken_as_resolved": "17%"}}}, "atoms_in_the_cell": {"Hf": 3, "O": 72, "Si": 6, "Ta": 20, "Ti": 2}, "density_g_per_cm3": 6.445, "youngs_modulus_gpa": 80.192, "mean_coordination": 5.226, "mean_bond_length_angstrom": 1.906, "formation_energy_ev_per_atom": -3.063, "static_dielectric_constant": 15.487, "refractive_index": 1.987, "tauc_gap_ev": 4.69, "bulk_modulus_gpa": 59.973, "shear_modulus_gpa": 31.395, "electronic_dielectric_constant": 3.802, "hse06_gap_between_levels_at_gamma_ev": 4.751, "failures": [], "structure_from_the_learned_potential": {"cubic_cell_side_angstrom": 11.338, "positions_angstrom": {"Hf": [[3.813, 1.154, 4.046], [6.688, 7.69, 6.508], [1.596, 4.533, 5.209]], "O": [[0.589, 1.471, 7.393], [1.912, 5.728, 11.179], [3.068, 10.059, 7.524], [4.903, 7.435, 10.494], [10.747, 1.682, 1.989], [9.825, 4.179, 8.914], [2.428, 3.102, 8.83], [3.164, 2.812, 0.309], [0.047, 3.738, 6.247], [3.755, 5.309, 9.211], [5.338, 11.248, 9.027], [10.703, 5.984, 11.039], [5.782, 9.334, 7.193], [9.469, 8.892, 2.491], [2.437, 8.017, 5.783], [7.255, 8.836, 9.803], [5.261, 8.094, 4.965], [3.063, 0.677, 10.041], [5.316, 1.221, 11.301], [7.125, 10.072, 0.684], [3.675, 1.048, 6.996], [4.08, 10.954, 2.602], [8.105, 0.759, 2.544], [0.655, 10.116, 7.023], [9.265, 2.097, 6.738], [7.612, 3.927, 5.254], [5.599, 2.293, 5.342], [2.185, 1.492, 2.839], [0.486, 3.587, 3.687], [7.947, 4.86, 10.507], [3.202, 3.133, 4.978], [9.327, 2.423, 11.192], [0.543, 0.749, 10.41], [2.595, 7.908, 0.59], [7.279, 3.57, 7.966], [0.657, 8.021, 2.754], [8.577, 8.351, 6.994], [2.276, 7.833, 9.039], [2.676, 5.808, 3.857], [0.036, 7.543, 7.307], [5.354, 4.69, 0.572], [9.675, 5.845, 4.298], [4.405, 10.044, 11.191], [10.417, 8.58, 4.847], [9.105, 3.134, 3.365], [6.652, 6.295, 7.906], [10.128, 9.832, 9.515], [9.206, 5.72, 6.934], [7.039, 2.982, 1.194], [4.761, 2.384, 2.695], [6.776, 0.722, 6.919], [3.132, 8.729, 3.222], [9.031, 6.941, 9.262], [2.354, 5.073, 6.985], [0.181, 5.67, 2.108], [0.021, 10.56, 3.292], [6.954, 9.769, 3.428], [4.538, 3.766, 7.228], [9.74, 10.876, 0.795], [7.175, 7.001, 0.725], [4.803, 10.86, 5.038], [0.491, 3.411, 10.896], [7.027, 5.153, 2.868], [1.622, 10.435, 0.872], [0.004, 8.563, 0.136], [5.277, 4.905, 4.91], [5.176, 8.633, 1.785], [2.052, 0.324, 4.999], [0.576, 6.337, 5.11], [10.926, 1.419, 4.998], [7.346, 6.57, 5.029], [9.253, 4.471, 1.346]], "Si": [[4.529, 0.13, 10.376], [10.838, 9.02, 3.35], [3.247, 4.295, 8.049], [10.857, 2.251, 6.403], [6.847, 5.154, 4.487], [4.653, 3.579, 5.613]], "Ta": [[8.865, 2.279, 1.696], [0.477, 1.082, 3.383], [7.178, 5.066, 0.961], [10.103, 4.147, 10.718], [1.683, 8.587, 7.344], [3.17, 9.609, 1.392], [3.174, 6.763, 10.247], [5.18, 11.073, 7.139], [1.879, 2.193, 10.38], [6.201, 8.456, 0.064], [8.227, 10.285, 2.102], [1.951, 0.246, 6.836], [0.637, 6.878, 0.748], [10.337, 4.599, 3.146], [4.991, 2.794, 0.957], [10.207, 6.974, 5.908], [5.084, 9.38, 3.713], [11.114, 10.435, 11.033], [7.445, 2.502, 6.502], [8.195, 5.326, 8.511]], "Ti": [[1.997, 7.357, 4.085], [8.819, 8.635, 8.875]]}}, "structure_relaxed_by_dft": {"cubic_cell_side_angstrom": 11.28, "positions_angstrom": {"Hf": [[3.825, 1.151, 4.037], [6.607, 7.632, 6.497], [1.585, 4.529, 5.19]], "O": [[0.606, 1.483, 7.448], [1.87, 5.692, 11.123], [3.029, 10.014, 7.507], [4.869, 7.432, 10.4], [10.713, 1.699, 1.965], [9.786, 4.148, 8.844], [2.438, 3.112, 8.756], [3.146, 2.805, 0.297], [0.058, 3.724, 6.239], [3.765, 5.307, 9.168], [5.362, 11.218, 8.978], [10.59, 5.967, 11.022], [5.705, 9.25, 7.178], [9.413, 8.828, 2.405], [2.422, 7.963, 5.767], [7.22, 8.823, 9.725], [5.218, 7.966, 4.94], [3.061, 0.68, 9.949], [5.305, 1.225, 11.259], [7.03, 10.07, 0.675], [3.687, 1.051, 6.927], [4.093, 10.899, 2.582], [7.996, 0.742, 2.59], [0.619, 10.082, 6.935], [9.239, 2.072, 6.794], [7.632, 3.92, 5.264], [5.595, 2.286, 5.299], [2.218, 1.474, 2.81], [0.521, 3.448, 3.689], [7.914, 4.83, 10.45], [3.207, 3.154, 4.95], [9.261, 2.39, 11.096], [0.526, 0.759, 10.33], [2.574, 7.865, 0.601], [7.219, 3.502, 7.963], [0.632, 7.982, 2.738], [8.516, 8.29, 6.937], [2.19, 7.798, 9.01], [2.689, 5.778, 3.848], [11.259, 7.498, 7.22], [5.327, 4.711, 0.594], [9.622, 5.719, 4.265], [4.387, 9.997, 11.119], [10.289, 8.554, 4.79], [9.041, 3.051, 3.349], [6.576, 6.21, 7.861], [10.118, 9.783, 9.43], [9.14, 5.654, 6.902], [7.004, 2.978, 1.181], [4.748, 2.4, 2.703], [6.788, 0.66, 6.829], [3.095, 8.702, 3.216], [8.975, 6.901, 9.205], [2.371, 5.09, 6.931], [0.207, 5.595, 2.119], [11.272, 10.542, 3.261], [6.918, 9.654, 3.433], [4.55, 3.76, 7.186], [9.619, 10.901, 0.771], [7.156, 6.989, 0.712], [4.784, 10.77, 5.015], [0.5, 3.405, 10.842], [7.051, 5.163, 2.873], [1.609, 10.413, 0.85], [11.261, 8.549, 0.172], [5.322, 4.93, 4.906], [5.13, 8.563, 1.77], [2.05, 0.343, 4.964], [0.54, 6.303, 5.043], [10.892, 1.377, 5.047], [7.439, 6.59, 5.021], [9.207, 4.403, 1.343]], "Si": [[4.53, 0.15, 10.316], [10.753, 9.0, 3.306], [3.263, 4.307, 8.001], [10.816, 2.234, 6.434], [6.903, 5.164, 4.491], [4.667, 3.594, 5.57]], "Ta": [[8.81, 2.195, 1.664], [0.502, 1.134, 3.398], [7.163, 5.055, 0.974], [10.048, 4.11, 10.657], [1.616, 8.531, 7.302], [3.158, 9.585, 1.386], [3.132, 6.745, 10.204], [5.166, 11.019, 7.097], [1.879, 2.192, 10.297], [6.159, 8.431, 0.039], [8.152, 10.226, 2.089], [1.935, 0.25, 6.815], [0.611, 6.848, 0.764], [10.309, 4.486, 3.12], [4.965, 2.809, 0.961], [10.043, 6.938, 5.836], [5.051, 9.285, 3.705], [11.029, 10.413, 10.979], [7.429, 2.466, 6.475], [8.13, 5.262, 8.477]], "Ti": [[1.972, 7.313, 4.069], [8.783, 8.593, 8.813]]}}, "run_times": ["melt and quench on the learned potential PET-MAD-S 1.6 (with VASP's single points, to correct its pressure), 6 runs (96 to 103 atoms): 5,607 to 11,874 s each on 4 vCPUs (AMD EPYC, Intel Xeon).", "r²SCAN+rVV10 relaxation in VASP, 6 runs (96 to 103 atoms): 792 to 3,011 s each on 16 vCPUs (AMD EPYC, Intel Xeon).", "r²SCAN response to a field in VASP, 4 runs (96 to 103 atoms): 2,126 to 3,238 s each on 16 vCPUs (AMD EPYC).", "r²SCAN+rVV10 force constants in VASP, 4 runs (96 to 103 atoms): 618 to 913 s each on 16 vCPUs (AMD EPYC, Intel Xeon).", "r²SCAN+rVV10 elastic constants in VASP, 6 runs (96 to 103 atoms): 1,070 to 2,838 s each on 16 vCPUs (AMD EPYC, Intel Xeon).", "HSE06 levels in VASP, 4 runs (96 to 103 atoms): 243 to 475 s each on 16 vCPUs (AMD EPYC).", "r²SCAN optical spectrum in VASP, 4 runs (96 to 103 atoms): 572 to 997 s each on 16 vCPUs (AMD EPYC).", "r²SCAN response to a field in VASP (again, by damped steps, as the Born charges had missed their sum rule) (103 atoms): 5,249 s on 16 vCPUs (AMD EPYC)."]}